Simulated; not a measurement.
{"step": "TiF4* + SiCl3* → TiF3* + SiCl3F*", "face": "C54-TiSi₂(131)", "about": "Part of a network of reactions for the thermal atomic layer deposition of TiSi2 on itself. The slab was cut from the crystal at rev-vdW-DF2's lattice (a = 4.805, b = 8.267, c = 8.541 Å), and is 7.5 Å thick, with its lowest 50% of atoms held and Si and Ti outermost. In rev-vdW-DF2 its surface energy is 10% above that of the lowest face that was tried, (111), at chemical potentials midway between those of the film's equilibria with its two neighbouring solids. In rev-vdW-DF2's tests of this slab with Cl, CO and an adatom, a finer k-mesh than the energies' moved an energy of adsorption by up to 0.01 eV (0.8%), a wider cell (where the site was the same) by 0.008 eV (0.5%), and more held layers by 0.01 eV (0.7%), where the percentages are of those energies' mean size. By rev-vdW-DF2's static energies this ending would take up more Si even at the film's Si-poor limit, so a lone fragment here binds to a face that would probably be partly covered. The film is taken to be this form of the crystal, though it may grow in another, or be amorphous.", "method": "Plane-wave PAW DFT in our DFT code. rev-vdW-DF2 made the structures and vibrations, from starts that learned potentials proposed, and r²SCAN+rVV10, optB88-vdW and RPBE are single points on those structures. optB88-vdW is close kin to rev-vdW-DF2, so their agreement shows little, and RPBE has no dispersion, so it binds large fragments too weakly. A star marks what is adsorbed. Each fragment is alone in its cell on a clean face, where a film that grows is crowded and rough. Energies are electronic, with no zero-point energy unless they say so. The slab is Ti24Si48, with its lowest 36 atoms held, in a cell of 1.11 nm² by 25 Å, with a dipole correction. Its k-mesh is 2×2 shifted for structures and 3×3 shifted for energies, which are extrapolated from a Gaussian smearing of 0.2 eV. Each energy had a search for lower electronic states. rev-vdW-DF2's also tested for a magnet, and the other methods have spin only where it found one. Wavenumbers are with the slab held still, so by the reduced mass the stretch of a bond to one of its atoms is too low, by up to about half where that atom is much the lighter. Reactants and products are each at their lowest found, and apart, from runs that aren't among those timed here. For a metal complex that any cycle doses, a whole silane, H2, O2, O3 and N2O, that is only among the forms in which it lands from the gas. Atoms count as bonded within 1.22 times the sum of their covalent radii plus 0.1 Å, and hollows of different stacking aren't told apart.", "search": "The learned potential PET-MAD began 18 scans and 40 guesses with the bonds half made, and refined the lowest, which it also tried at 24 other places. Another learned potential climbed from 32 copies of the lowest tops. DFT tried 3 of the lowest paths, and a lower one may exist. Moves between sites and conformers are taken to be faster than the step. One calculator jumped between all these structures, which is the likely cause of any warning on its trajectory's energy.", "known_errors": ["Against 15 barriers of small molecules on Ru, Rh, Ir and NiAl, derived from measurements (three are those of functionals that match molecular beams, one of them RPBE), the mean absolute error was 0.41 eV (46% of the mean size) in rev-vdW-DF2, 0.50 (55%) in r²SCAN+rVV10, 0.35 (39%) in optB88-vdW and 0.16 (18%) in RPBE. On average rev-vdW-DF2 put the 7 from the gas 0.56 eV (77%) too low, the 5 splittings on the surface 0.29 eV (31%) too low and the 3 recombinations 0.28 eV (22%) too high. In rev-vdW-DF2, 29 differences between them of over 0.2 eV (0.87 on average) were 58% off, and 86% had the right sign. So rev-vdW-DF2 missed our pass mark (0.2 eV and 25%, with differences under 50% off and 85% right in sign). RPBE met it. Trends between faces are barely tested. No measured case had a halogen, a precursor or a large ligand, or was on Mo or a silicide.", "In all 26 whole reactions that were checked against tabulated enthalpies (of metal halides, carbonyls and RuO₄), all four methods put the way from the gaseous precursor to the film too far uphill, by a mean 1.6 to 1.9 eV a molecule (47% to 57% of the mean size). Their spread doesn't show this error, and how it's shared among the steps is unknown.", "A random 162 steps were searched again on PET-MAD alone, about three times as hard and from another seed. In rev-vdW-DF2 its top was over 0.1 eV lower (about 14% of a typical barrier) in 24, and that much higher in 11. Only 10 of the lower ones were converged saddles that lead to the products, and those were at most 0.5 eV lower.", "As a test of the program alone, VASP made r²SCAN+rVV10 single points on the same structures for 1099 steps of smaller fragments without spin. Its barriers differed from our DFT code's by a mean 0.004 eV (0.6% of their mean size), and by at most 0.03."], "outcome": "The top is a saddle that was converged on DFT's forces, with a negative curvature along its mode. DFT relaxations from its two sides gave the structures before and after it. Those could stop at 0.05 eV/Å, so either may be a shelf and no true minimum.", "top_above_the_reactants_eV": {"rev-vdW-DF2": 1.38, "r²SCAN+rVV10": 1.35, "optB88-vdW": 1.35, "RPBE": 1.4, "range": "0.05 eV, 4% of their mean size (0.03 eV without RPBE)"}, "reaction_energy_eV": {"rev-vdW-DF2": 1.22, "r²SCAN+rVV10": 1.03, "optB88-vdW": 1.17, "RPBE": 0.97, "range": "0.25 eV, 23% of their mean size (0.19 eV without RPBE)", "signs": "agree"}, "rates": {"about": "By transition-state theory, at kT/h over the highest in free energy of the top and the two sides, with no tunnelling, diffusion or count of equivalent paths. Where two fragments meet, a constant is per site, and is to be multiplied by both coverages. The adsorbate's atoms vibrate harmonically on a rigid slab, with imaginary modes and those under 50 cm⁻¹ raised to that, which understates the entropy of what is loosely bound.", "°C": [200, 300, 400], "forward": {"rev-vdW-DF2_zero_point_change_to_the_top_eV": 0.0, "rev-vdW-DF2_prefactor_over_the_top_at_300_°C_per_s": "3.8e+12", "log10_rate_constant_per_s": {"rev-vdW-DF2": [-2.1, 0.5, 2.3], "r²SCAN+rVV10": [-1.7, 0.8, 2.5], "optB88-vdW": [-1.7, 0.8, 2.5], "RPBE": [-2.3, 0.3, 2.1], "range": [0.6, 0.5, 0.4], "range_without_RPBE": [0.4, 0.3, 0.2]}}, "backward": {"rev-vdW-DF2_zero_point_change_to_the_top_eV": -0.04, "rev-vdW-DF2_prefactor_over_the_top_at_300_°C_per_s": "2.4e+12", "log10_rate_constant_per_s": {"rev-vdW-DF2": [11.0, 11.3, 11.5], "r²SCAN+rVV10": [9.5, 10.0, 10.4], "optB88-vdW": [10.9, 11.2, 11.4], "RPBE": [8.3, 9.0, 9.6], "range": [2.7, 2.3, 1.9], "range_without_RPBE": [1.5, 1.3, 1.1]}}}, "in_rev-vdW-DF2": {"apart": {"TiF4*": "Ti to 2 Si and 2 Ti; F to 1 Ti (×2)", "SiCl3*": "Cl to 1 Ti (×2); Si to 1 Si and 2 Ti", "TiF3*": "Ti to 3 Si and 2 Ti; F to 1 Ti (×2)", "SiCl3F*": "Cl to 1 Ti (×2)"}, "along_the_path": {"before": {"eV_against_the_top_on_the_structures_mesh": -0.39, "parting_Ti1–F3_Å": 2.04, "forming_F3–Si7_Å": 3.73, "bonded": "Ti to 2 Si and 2 Ti; F to 1 Ti (×2); Si to 1 Si; Cl to 1 Ti (×2)"}, "top": {"eV_against_the_top_on_the_structures_mesh": 0.0, "parting_Ti1–F3_Å": 3.56, "forming_F3–Si7_Å": 2.76, "bonded": "Ti to 3 Si and 2 Ti; F to 1 Ti (×2); Si to 1 Si; Cl to 1 Ti (×2)"}, "after": {"eV_against_the_top_on_the_structures_mesh": -0.66, "parting_Ti1–F3_Å": 4.01, "forming_F3–Si7_Å": 1.66, "bonded": "Ti to 3 Si and 2 Ti; F to 1 Ti (×3); Si to 1 Si; Cl to 1 Ti; Cl to 1 Si and 1 Ti"}}, "at_the_top": {"bonds_to_the_slab_Å": {"Ti1–Si(s)": [2.67, 2.82, 2.86], "Ti1–Ti(s)": [2.98, 3.32], "F3–Ti(s)": [1.84], "F4–Ti(s)": [1.99], "Si7–Si(s)": [2.39], "Cl8–Ti(s)": [2.54], "Cl9–Ti(s)": [2.91]}, "own_bonds_Å": {"Ti1–F2": 1.78, "Ti1–F4": 1.96, "Ti1–F5": 1.8, "Cl6–Si7": 2.05, "Si7–Cl8": 2.22, "Si7–Cl9": 2.16}, "bader_charge_e": -1.19, "bader_charges_e": {"Ti1": 1.88, "F2": -0.62, "F3": -0.68, "F4": -0.71, "F5": -0.65, "Cl6": -0.69, "Si7": 1.7, "Cl8": -0.69, "Cl9": -0.71}, "work_function_eV": {"clean": 4.38, "with_it": 5.17}, "d_band_centre_of_the_bonded_atoms_when_clean_eV": 1.02, "largest_move_of_a_slab_atom_Å": 0.37, "wavenumbers_cm-1": "36i 52 61 65 78 82 88 109 112 124 136 145 162 165 169 189 225 233 236 359 360 392 460 497 534 633 694", "structure_Å": "Ti1 0.00 0.00 1.81; F2 -1.01 0.94 2.94; F3 -2.08 -2.89 1.79; F4 1.86 0.58 1.99; F5 0.19 -1.72 2.34; Cl6 -4.16 -1.62 3.78; Si7 -4.78 -2.40 1.98; Cl8 -4.61 -4.59 2.34; Cl9 -6.94 -2.24 2.13; Si(s) 0.81 -1.22 -0.60; Si(s) -1.88 -0.03 -0.34; Si(s) -0.28 1.87 -0.07; Ti(s) -1.37 -2.52 0.13; Ti(s) 2.27 0.81 0.06; Si(s) -4.00 -1.45 -0.06; Ti(s) -4.98 -5.67 0.07; Ti(s) -8.00 -2.23 -0.58"}}, "notes": ["SiCl3F* is taken as it lands from the gas, with no full bond from its Si to the slab. A form with one may be much lower, and may be the one in which it lands on another face.", "Past the top further bonds part, to give TiF3* + SiCl2F* + Cl*, so the path doesn't end at the equation's products, and any backward rate follows only from detailed balance."], "run_times": ["a search for a fragment's poses with the learned potential PET-MAD (77 atoms): 715 s on 16 vCPUs (AMD EPYC).", "a search for a step's saddles with the learned potential PET-MAD (81 atoms): 1,910 s on 16 vCPUs (Intel Xeon).", "rev-vdW-DF2 search for a saddle and its ends in our DFT code, with the learned potential PET-MAD choosing the steps, 2 runs (81 atoms): 707 to 1,167 s each on 16 vCPUs (Intel Xeon).", "rev-vdW-DF2 relaxation of a slab in our DFT code (72 atoms): 31 s on 16 vCPUs (AMD EPYC).", "rev-vdW-DF2 single point on a slab in our DFT code, with a search for lower electronic states, 3 runs (72 to 81 atoms): 14 to 479 s each on 16 vCPUs (AMD EPYC).", "r²SCAN+rVV10 single point on a slab in our DFT code, with a search for lower electronic states, 2 runs (72 to 81 atoms): 104 to 108 s each on 16 vCPUs (AMD EPYC).", "optB88-vdW single point on a slab in our DFT code, with a search for lower electronic states, 2 runs (72 to 81 atoms): 31 to 76 s each on 16 vCPUs (AMD EPYC, Intel Xeon).", "RPBE single point on a slab in our DFT code, with a search for lower electronic states, 2 runs (72 to 81 atoms): 27 to 40 s each on 16 vCPUs (AMD EPYC, Intel Xeon).", "searches for saddles and their ends with a learned potential, and not DFT (81 atoms): 27 s on one shared H100.", "rev-vdW-DF2 force constants of an adsorbate by finite differences in our DFT code, 2 runs (81 atoms): 602 to 775 s each on 16 vCPUs (Intel Xeon)."]}